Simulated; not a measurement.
{"formula": "BaPr2In2O7", "space_group": "P4_2/mnm", "property": "orbital make-up of the electronic states", "method": {"name": "r²SCAN, with Löwdin's projections of the states", "program": "our DFT code", "known_error": "In our tests on 61 crystals, our DFT code and VASP agreed within 0.05 eV on a centre and 1 point on a share nine times in ten, but another choice of orbitals often changes a share by 10 to 60% of itself, and typically moves a centre by 0.1 eV, or by 0.3 for an early metal's d and 0.7 for a metal's p."}, "notes": ["Our DFT code projects the states on free atoms' orbitals, made orthogonal by Löwdin's method, and our own script averages over energy, so counts and shares are approximate.", "A shell's centre is the mean energy of the middle 80% of its filled states, over all its element's atoms, and its marks are the means around their 10% and 90% points. Its count includes its share of the bonds, so a formally empty shell has one too.", "What a shell has below the lowest energy that is counted, as in the 2s bands of N, O and F, is left out, so its count can be short.", "Energies are from the valence-band top, and states are counted down to −12 eV, or −17 for Ba 5p and In 5s. A shell may have gaps between its marks, so its centre is a mean and needn't be a level. Weight in a distant band can pull a mark far out, and the centre too.", "The shares of the highest filled and the lowest empty state are means over any states that are degenerate with them. Those within 0.3 eV can differ, since a flatter band nearby can outweigh that state.", "The empty d shell of Ba is projected on for the shares, and not for the counts.", "The d shells of Ba and Pr are wide enough to take in part of the neighbours' states, so their weight in the filled states can be too high.", "These states are calculated without spin–orbit coupling, which would split Ba 5p and In 5p.", "The remaining notes are on the crystal's structure and ground state.", "Pr is calculated as trivalent, with its 4f electrons held in the core, so their moment and levels are left out. Its PAW file is pslibrary's, regenerated with an added f projector that was set by agreement with VASP.", "Pr's filled 4f level can really lie above the anions' bands, and narrow the gap greatly.", "The gap in r²SCAN is usually too narrow, unless a real 4f level lies inside it."], "caution": "Some of these results are doubtful; see the notes after them.", "structure": {"cell": {"a": 5.926, "c": 20.67}, "sites": [["Ba", "4f", 0.241, 0.241, 0], ["Pr", "8j", 0.2237, 0.2237, 0.1847], ["In", "8j", 0.2417, 0.2417, 0.398], ["O", "4e", 0, 0, 0.0913], ["O", "4e", 0, 0, 0.366], ["O", "4g", 0.2971, 0.7029, 0], ["O", "8h", 0, 0.5, 0.1153], ["O", "8j", 0.3165, 0.3165, 0.2898]], "relaxed_in": "r²SCAN", "starting_structure": "a calculated one from the Materials Project"}, "values": {"filled_shells": {"Ba 5p": {"electrons_per_atom": 5.9, "centre_eV": -10.99, "lower_mark_eV": -11.3, "upper_mark_eV": -10.4}, "Pr 5d": {"electrons_per_atom": 1.2, "centre_eV": -2.17, "lower_mark_eV": -3.9, "upper_mark_eV": -1.0}, "In 5s": {"electrons_per_atom": 0.5, "centre_eV": -4.94, "lower_mark_eV": -7.5, "upper_mark_eV": -2.7}, "In 5p": {"electrons_per_atom": 0.7, "centre_eV": -2.93, "lower_mark_eV": -5.5, "upper_mark_eV": -1.4}, "O 2p": {"electrons_per_atom": 5.0, "centre_eV": -1.63, "lower_mark_eV": -3.7, "upper_mark_eV": -0.5}}, "shares_within_0.3_eV_of_the_valence_band_top_percent": {"O 2p": 92, "Pr 5d": 1, "the rest": 6}, "shares_within_0.3_eV_of_the_conduction_band_bottom_percent": {"In 5s": 33, "O 2p": 11, "Pr 5d": 1, "In 5p": 1, "the rest": 53}, "shares_of_the_highest_filled_state_percent": {"O 2p": 93, "the rest": 7}, "shares_of_the_lowest_empty_state_percent": {"In 5s": 32, "O 2p": 9, "In 5p": 1, "the rest": 58}}, "ground_state": {"method": "r²SCAN", "program": "our DFT code", "energy_above_hull_meV_per_atom": 0, "magnetic_order_without_4f_moments": "none"}, "notes_on_the_results": {"notes": ["The highest energy at which Ba 5p holds most of the states is −10.67 eV, and the next band begins 4.25 eV above that.", "The rest of the states lies in shells that aren't named, such as most elements' outer s, or in no orbital, as between the atoms. At the conduction-band bottom it is so large that the named shells are a poor description. Most metals' empty p shells aren't projected on, so their neighbours' counts and shares take in part of that weight."]}, "run_times": {"this_property": ["Our DFT code, r²SCAN single point with density of states, 2 runs (48 atoms, 75 k-points, 300-point k-mesh for the density of states): 1.9 to 2.0 min each on 16 vCPUs (AMD EPYC).", "Of these, the runs added for the analysis of the shells (methods run: r²SCAN) used 30 vCPU-minutes.", "Of these, the runs added for the analysis of the band edges (methods run: r²SCAN) used 31 vCPU-minutes.", "A calculation may also rest on runs that weren't added for it."]}}